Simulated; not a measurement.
{"guest": "O", "face": "Rh(100)", "about": "O in place of Rh, from the face inwards. That bears on whether it gathers at the face of a growing film of Rh, or is buried in it.", "method": "Plane-wave PAW DFT in VASP 6.6.1, with its usual datasets at 450 eV. rev-vdW-DF2 made the structures, from the proposals of the learned potential PET-MAD. RPBE, BEEF-vdW and r²SCAN+rVV10 are single points on those, with all lengths scaled to each one's own lattice. The face is an ideal one, in a small cell with no other defect, and energies are electronic unless they say otherwise. The slab is Rh48, 9.4 Å thick with its lowest 16 atoms held, in a cell of 0.58 nm² by 23 Å. Its k-mesh is 3×3 for structures and 5×5 for energies, which are extrapolated from a Gaussian smearing of 0.2 eV, and have a dipole correction. The slab's runs have no spin, and each state was tested for a magnet from one start in rev-vdW-DF2. Against rev-vdW-DF2's, lengths are +1.2% in RPBE, +1.2% in BEEF-vdW, -0.3% in r²SCAN+rVV10. The guest is counted from H2O less H2, in the gas, and the atom that it replaces from solid Rh.", "search": "One Rh atom was replaced in each of 3 of its planes. At each site, PET-MAD relaxed 32 starts up to 1.5 Å off the site, and DFT the lowest one or two that stayed within 2.4 Å of it and left the other atoms on theirs. Any structure in which whole planes of the film had slid was set aside, even if lower, since these values are for the unfaulted film. The guest may be lower between the atoms, on top of the face, or where a neighbour has filled the site, none of which is sought here, and nor is any barrier.", "known_errors": ["Our check against measurements, mostly quoted ones, had only lone atoms in pure metals, with no halogen and only two on a lattice site. It added the interstitials' zero-point energies. For the deepest H's energy against the enthalpy of solution in the bulk, in 14 cases (H), rev-vdW-DF2 was off by a mean 0.11 eV (24% of their mean size), and by 21% in the changes between them, which met our mark. The first figure is 42% in RPBE, 52% in BEEF-vdW and 23% in r²SCAN+rVV10. For the face's state against the deepest, beside the enthalpy of segregation, in 15 cases (C, S, Si and H), rev-vdW-DF2 was off by a mean 0.29 eV (23% of their mean size), and by 56% in the changes between them, which missed our mark. The first figure is 25% in RPBE, 25% in BEEF-vdW and 30% in r²SCAN+rVV10. Those on a lattice site were off by 0.70 eV (50%) and 0.75 eV (79%), against measurements that we had marked beforehand as weak.", "In random samples, the differences between a case's states and tops moved by a mean 0.01 eV (1% of their mean size) and at most 0.10 eV, in 174 cases, with two more k-points each way in rev-vdW-DF2. Lone atoms' formation energies then moved by a mean 0.01 eV (1% of their mean size) and at most 0.14 eV, in 171 cases. The Bader charges' grid wasn't tested.", "Our DFT code, a second code with its own datasets, differed on the energies between states and tops by a mean 0.02 eV (1% of their mean size) and at most 0.14 eV, in 122 cases, and in r²SCAN+rVV10 by a mean 0.02 eV (1% of their mean size) and at most 0.15 eV, in 122 cases. It didn't repeat the formation energies.", "On lattice sites, a larger slab moved those differences in rev-vdW-DF2 by a mean 0.11 eV (13% of their mean size) and at most 0.53 eV, in 18 cases, and the formation energies by a mean 0.09 eV (5% of their mean size) and at most 0.59 eV, in 20 cases.", "Between the atoms, a larger slab moved those differences in rev-vdW-DF2 by a mean 0.08 eV (4% of their mean size) and at most 0.37 eV, in 9 cases, and the formation energies by a mean 0.05 eV (4% of their mean size) and at most 0.20 eV, in 9 cases.", "With three times the starts, on the same potential, 1 of 119 states and 1 of 15 tops were new or over 0.05 eV lower."], "sites": [{"site_under_the_outermost_atoms_Å": 0.0, "the_guest_lies": "beside or over the vacancy, rather than in it", "formation_energy_eV": {"rev-vdW-DF2": 0.75, "RPBE": 1.02, "BEEF-vdW": 0.89, "r²SCAN+rVV10": 0.7, "range": "0.32 eV, 38% of their mean size", "signs": "agree"}, "energy_over_that_at_3.7_Å_eV": {"rev-vdW-DF2": -2.97, "RPBE": -2.95, "BEEF-vdW": -2.83, "r²SCAN+rVV10": -3.08, "range": "0.25 eV, 8% of their mean size", "signs": "agree"}, "in_rev-vdW-DF2": {"move_off_the_site_Å": 2.31, "height_over_the_clean_face's_outermost_atoms_Å": 0.96, "nearest_neighbours_Å": {"Rh": [1.99, 2.04, 2.04]}, "bader_charge_e": -0.77, "largest_move_of_a_film_atom_Å": 0.12, "it_and_its_neighbours_Å": "O 0.00 0.00 0.96; Rh 0.00 -1.75 0.02; Rh 1.80 0.25 0.03; Rh -1.80 0.25 0.03"}}, {"site_under_the_outermost_atoms_Å": 1.8, "the_guest_lies": "beside or over the vacancy, rather than in it", "formation_energy_eV": {"rev-vdW-DF2": 3.72, "RPBE": 3.99, "BEEF-vdW": 3.7, "r²SCAN+rVV10": 3.73, "range": "0.29 eV, 8% of their mean size", "signs": "agree"}, "energy_over_that_at_3.7_Å_eV": {"rev-vdW-DF2": 0.01, "RPBE": 0.02, "BEEF-vdW": -0.02, "r²SCAN+rVV10": -0.05, "range": "0.07 eV, of values near zero", "signs": "too near zero to tell"}, "in_rev-vdW-DF2": {"move_off_the_site_Å": 1.04, "height_over_the_clean_face's_outermost_atoms_Å": -2.45, "nearest_neighbours_Å": {"Rh": [1.98, 1.98, 1.99]}, "bader_charge_e": -0.74, "largest_move_of_a_film_atom_Å": 0.11, "it_and_its_neighbours_Å": "O 0.00 0.00 -2.45; Rh 0.66 1.33 -3.75; Rh -1.33 -0.66 -3.75; Rh -1.32 1.32 -1.74"}}, {"site_under_the_outermost_atoms_Å": 3.7, "the_guest_lies": "beside or over the vacancy, rather than in it", "formation_energy_eV": {"rev-vdW-DF2": 3.72, "RPBE": 3.96, "BEEF-vdW": 3.72, "r²SCAN+rVV10": 3.78, "range": "0.24 eV, 6% of their mean size", "signs": "agree"}, "in_rev-vdW-DF2": {"move_off_the_site_Å": 0.98, "height_over_the_clean_face's_outermost_atoms_Å": -3.18, "nearest_neighbours_Å": {"Rh": [2.0, 2.01, 2.01]}, "bader_charge_e": -0.75, "largest_move_of_a_film_atom_Å": 0.06, "it_and_its_neighbours_Å": "O 0.00 0.00 -3.18; Rh -1.35 -1.35 -3.78; Rh -1.35 0.62 -1.83; Rh 0.62 -1.35 -1.83"}}], "doubts": ["Some of these results are doubtful; see the notes after them."], "notes_on_the_results": {"doubts": ["The state at 1.8 Å isn't the lowest that was found. A structure with the guest over 2.4 Å from the site lies 2.09 eV lower, in rev-vdW-DF2 on the structures' mesh, and such structures weren't sought for themselves."]}, "run_times": ["a search with the learned potential PET-MAD, 4 runs (48 atoms): 31 to 78 s each on 16 vCPUs (AMD EPYC).", "rev-vdW-DF2 single point on a slab in our DFT code, 4 runs (48 atoms): 63 to 88 s each on 16 vCPUs (Intel Xeon).", "r²SCAN+rVV10 single point on a slab in our DFT code, 4 runs (48 atoms): 203 to 739 s each on 16 vCPUs (Intel Xeon)."]}